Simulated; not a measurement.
{"film": "amorphous Ga–Zn oxide (Ga:Zn = 1:2)", "defect": "an oxygen vacancy", "method": "Plane-wave PAW DFT in VASP 6.6.1, with the potentials In_d, Ga_d_GW, Zn, O and H, at 450 eV, in a periodic amorphous cell of about 72 metal atoms, made self-consistent at the one k-point (¼, ¼, ¼). Each run begins with a rough one in PBEsol, which in a charged cell gives a BRMIX warning, as it starts from neutral atoms. Every run is a single point at a structure that r²SCAN relaxed in our DFT code, in a cell that a learned potential had quenched. A defect's structure is a minimum from a search about one site. It needn't be the lowest there, nor its charge the stable one. The cell has one defect for about 100 O, and a uniform background cancels any charge. Its O are matched to the perfect film's by the least movement, which also names any vacant site, and a distance from the defect is from the nearest of that site and its H. The O K edge is the absorption of X-rays by one O's 1s electron, in the dipole approximation, as the mean of three polarisations. The cell is made self-consistent, without spin, with a whole 1s electron or half of one taken from that O and from the cell, in the meta-GGA r²SCAN or LAK. With that density held, the empty levels are found at four special k-points. A line's energy is its level, plus the cost in total energy of the whole hole in the same functional, plus one constant for each method, which puts crystalline ZnO's highest peak at 537.6 eV, the median of seven published spectra, which span 1.1 eV. Lines are Gaussians, 1 eV wide at half height, and there are no vibrations or excitations of a second electron. Everything is for 528 to 548 eV. The edge is where the cross-section first reaches 0.25 Mb, the mean energy is weighted by it, and a peak is a maximum that stands out by 3% of the highest. An initial-state shift is the depth of r²SCAN's 1s level with no hole, less the mean in the perfect cell. For that, the levels of the half of the atoms that lie furthest from the defect are aligned with the perfect cell's. The O is the hydroxyl's, or at a vacancy the one within 4 Å whose level the vacancy changes most, up or down. It's compared with the O at the same site of the perfect film. A film's spectrum would be the mean over all its O. The initial-state shifts aren't corrected for the charged defect's periodic images or background. In, Ga and Zn count as bonded to O within 2.65, 2.35 and 2.5 Å, and to H within 2.45, 2.2 and 2.25, and H to O within 1.3.", "film's_making": "The film is modelled by 7 cubic, periodic and stoichiometric cells of 156 atoms, with no surface and no hydrogen of their own. A learned potential cooled each from a melt, at 30 K/ps from 1,900 to 700 K, at no pressure. Most compositions were cooled more slowly, but those like this one then tend to crystallise. 1 more of this film's cells was dropped for beginning to crystallise. r²SCAN relaxed the cells to zero pressure, though a cube keeps a shear stress of about 1 GPa, and aged them: it put a vacancy (neutral, and +2) or a proton at each O, or a hydride beside each metal atom, relaxed, undid that and relaxed again, and kept any form that was over 0.04 eV lower with no O–O or metal–metal bond. A wider search can still find lower ones. A sputtered or ALD film isn't made so, and its structure may differ.", "known_errors": "At three sites in r²SCAN with a whole hole, a 3×3×3 mesh in place of the four k-points changed the cross-section by 1% on average, and moved the edge and peaks by at most 0.1 eV, though a faint peak can come or go. No larger cell was tried, and no second code has repeated a spectrum.", "lab_check": "Six measured peaks of crystalline β-Ga₂O₃, In₂O₃ and Mg(OH)₂ were compared with our nearest ones. On the scale that we had fixed beforehand, from the highest peaks of ZnO and MgO, r²SCAN's with a whole hole were 1.0 eV off on average, or 30% of the peaks' spacing, which misses our bar of 15%. That matched different peaks of MgO, so after seeing the spectra we set the scale here on ZnO alone. On it the miss is 0.5 eV (15%) with a whole hole in either functional, which is no fresh test. Half a hole does as well on the oxides, but gives no separate first peak in the hydroxide. The heights weren't checked, and we found no measured spectrum of a film like these or of a defect.", "series": "O K edges: oxygen vacancies in amorphous Ga–Zn oxide (Ga:Zn = 1:2)", "cell": {"name": "cell 4, site 75", "atoms_with_no_defect": "Ga24 Zn48 O84", "side_Å": 12.56, "film's_density_g/cm³": 5.14}, "charge": "+2", "metals_about_the_vacant_site_in_the_perfect_film": "Ga2Zn2", "atoms_within_4_Å_of_the_defect_or_described_below,_by_their_numbers_in_this_cell,_xyz_in_Å": "the vacant site: 0.00 0.00 0.00; Zn 66: -0.40 1.40 -1.49; O 122: 1.13 0.27 -1.80; Ga 10: 2.20 -0.21 -0.39; O 123: 0.11 2.41 0.22; Ga 18: 0.58 1.58 1.84; O 89: 2.03 0.60 1.32; Zn 41: -2.17 -1.03 -0.98; O 88: -2.21 0.79 -1.54; O 86: -0.34 0.39 2.89; O 130: 2.04 -2.01 -0.82; O 103: -2.99 -0.47 0.70; Zn 62: -2.03 -0.47 2.34; O 77: -1.47 -2.73 -1.09; Zn 59: 1.26 -1.40 -2.79; Zn 49: -3.16 1.46 0.06; Zn 44: 0.77 -3.45 -0.34; O 113: 0.59 -3.28 1.58; Zn 35: 1.34 3.46 -1.03; O 99: 0.25 2.89 -2.59", "about_this_form": ["The film doesn't go back once this defect is undone, so its changes include a lasting rearrangement."], "O": "atom 89", "is": "the most changed O within 4 Å", "neighbours_(and_how_many_O_each_metal_has)": "Ga at 1.82 Å (4 O), Ga at 1.89 Å (4 O), Ga at 1.91 Å (4 O)", "from_the_defect_Å": 2.5, "in_the_perfect_film": "Ga at 1.84 Å (4 O), Ga at 1.84 Å (4 O), Ga at 1.96 Å (5 O)", "moved_from_there_Å": 0.44, "initial-state_shift_in_r²SCAN_eV": 0.77, "of_which_the_change_from_the_perfect_film_eV": 0.63, "absorption_in_the_perfect_film": {"cross-section_in_Mb_at_every_0.5_eV_from_528_eV": {"r²SCAN, whole hole": "0.00 0.00 0.00 0.00 0.00 0.00 0.01 0.04 0.11 0.22 0.46 0.82 1.16 1.15 0.91 0.76 0.69 0.69 0.72 0.68 0.63 0.56 0.53 0.53 0.61 0.64 0.61 0.59 0.58 0.59 0.61 0.58 0.58 0.53 0.44 0.38 0.33 0.31 0.34 0.37 0.39", "r²SCAN, half a hole": "0.00 0.00 0.00 0.00 0.00 0.00 0.02 0.06 0.13 0.22 0.36 0.57 0.89 1.16 1.12 0.90 0.80 0.82 0.81 0.82 0.79 0.69 0.61 0.62 0.68 0.70 0.71 0.68 0.68 0.74 0.78 0.78 0.72 0.62 0.54 0.45 0.39 0.40 0.43 0.45 0.45", "LAK, whole hole": "0.00 0.00 0.00 0.00 0.00 0.00 0.01 0.05 0.12 0.25 0.52 0.89 1.17 1.09 0.85 0.71 0.65 0.65 0.69 0.67 0.61 0.53 0.50 0.50 0.57 0.61 0.57 0.55 0.55 0.57 0.60 0.59 0.59 0.51 0.42 0.37 0.32 0.30 0.34 0.37 0.39"}, "peaks_in_eV_(and_Mb)": {"r²SCAN, whole hole": "534.2 (1.21), 536.9 (0.72), 540.4 (0.65)", "r²SCAN, half a hole": "534.7 (1.18), 543.4 (0.78)", "LAK, whole hole": "534.1 (1.18), 537.0 (0.69), 540.4 (0.61), 543.0 (0.60)"}, "edge_eV": {"r²SCAN, whole hole": 532.57, "r²SCAN, half a hole": 532.6, "LAK, whole hole": 532.49}, "mean_energy_eV": {"r²SCAN, whole hole": 539.12, "r²SCAN, half a hole": 539.5, "LAK, whole hole": 539.07}}, "absorption_with_the_defect": {"cross-section_in_Mb_at_every_0.5_eV_from_528_eV": {"r²SCAN, whole hole": "0.00 0.00 0.00 0.00 0.00 0.00 0.00 0.01 0.03 0.12 0.42 0.94 1.26 1.24 1.04 0.91 0.83 0.76 0.70 0.67 0.62 0.56 0.52 0.49 0.48 0.48 0.47 0.48 0.52 0.53 0.53 0.51 0.51 0.55 0.54 0.44 0.38 0.39 0.40 0.39 0.39", "r²SCAN, half a hole": "0.00 0.00 0.00 0.00 0.00 0.00 0.00 0.02 0.06 0.15 0.32 0.56 0.85 1.09 1.18 1.19 1.16 1.01 0.88 0.82 0.75 0.68 0.63 0.62 0.61 0.58 0.56 0.57 0.58 0.59 0.60 0.62 0.67 0.71 0.62 0.51 0.48 0.48 0.44 0.43 0.49", "LAK, whole hole": "0.00 0.00 0.00 0.00 0.00 0.00 0.00 0.01 0.05 0.18 0.58 1.05 1.20 1.11 0.97 0.88 0.79 0.71 0.67 0.65 0.61 0.55 0.51 0.47 0.45 0.45 0.45 0.46 0.49 0.51 0.49 0.48 0.50 0.55 0.53 0.43 0.38 0.39 0.39 0.39 0.40"}, "peaks_in_eV_(and_Mb)": {"r²SCAN, whole hole": "534.2 (1.28), 544.7 (0.56)", "r²SCAN, half a hole": "535.6 (1.19), 544.4 (0.71)", "LAK, whole hole": "534.0 (1.20), 544.6 (0.56)"}, "edge_eV": {"r²SCAN, whole hole": 532.78, "r²SCAN, half a hole": 532.82, "LAK, whole hole": 532.63}, "mean_energy_eV": {"r²SCAN, whole hole": 539.07, "r²SCAN, half a hole": 539.44, "LAK, whole hole": 539.01}}, "change_from_the_perfect_film_eV": {"edge": {"r²SCAN, whole hole": 0.21, "r²SCAN, half a hole": 0.22, "LAK, whole hole": 0.14}, "mean energy": {"r²SCAN, whole hole": -0.05, "r²SCAN, half a hole": -0.06, "LAK, whole hole": -0.07}}, "run_times": ["r²SCAN ground state, with core levels and field gradients, in VASP, 2 runs (155 to 156 atoms): 418 to 521 s each on 16 vCPUs (Intel Xeon).", "r²SCAN single point with a core hole, and its absorption at that density, in VASP, 2 runs (155 to 156 atoms): 1,647 to 1,746 s each on 16 vCPUs (AMD EPYC).", "r²SCAN single point with half a core hole, and its absorption at that density, in VASP, 2 runs (155 to 156 atoms): 1,455 to 2,046 s each on 16 vCPUs (AMD EPYC, Intel Xeon).", "LAK single point with a core hole, and its absorption at that density, in VASP, 2 runs (155 to 156 atoms): 1,540 to 1,822 s each on 16 vCPUs (AMD EPYC, Intel Xeon).", "LAK ground state, with core levels and field gradients, in VASP, 2 runs (155 to 156 atoms): 581 to 699 s each on 16 vCPUs (AMD EPYC)."]}